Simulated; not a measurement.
{"formula": "Cu3RhF8", "space_group": "C222", "property": "magnetic ground state among collinear orders", "method": {"name": "r²SCAN", "program": "dft", "known_error": "On oxides and halides that come out as metals without a U in our tests, it told rightly whether a magnet has a net moment or is an antiferromagnet in 25 of 44, and gave moments to 32 of 38 that have no magnetic order. Its competing phases and elements may have used any of our builds. Put on one zero, their energies agreed within 0.13 meV per atom in nine of ten, but about one magnetic run in fifty ended in another state."}, "notes": ["The moments are spins alone, and a site's is that within a sphere whose radius is about 0.4 of its atom's shortest bond.", "A label such as Cu1 counts that element's sites, in the structure's order.", "Without a U, r²SCAN can turn an insulating oxide or halide with moments into a metal.", "r²SCAN can give a metal moments that are too large, or that the real one lacks, and can choose the wrong order."], "caution": "Some of these results are doubtful; see the notes after them.", "structure": {"cell": {"a": 5.348, "b": 9.574, "c": 6.118}, "sites": [["Cu", "2a", 0, 0, 0], ["Cu", "4k", 0.25, 0.25, 0.7578], ["Rh", "2d", 0, 0, 0.5], ["F", "4g", 0, 0.2, 0], ["F", "4h", 0, 0.208, 0.5], ["F", "8l", 0.2474, 0.0104, 0.7383]], "relaxed_in": "r²SCAN", "starting_structure": "a calculated one from the Alexandria database"}, "values": {"magnetic_order": "ferromagnetic", "kind_of_order_is_decided_in_this_method": true, "net_moment_μB_per_formula_unit": 2.0, "magnetisation_T": 0.15, "site_moments_μB": {"Cu1": 0.71, "Cu2": 0.45, "F1": 0.1, "F2": 0.04}, "spin_polarisation_at_fermi_level_percent": -100, "whole_band_gap_of_the_insulating_spin_eV": 2.27, "list_of_orders": [{"order": "parallel spins", "energy_meV_per_magnetic_atom": 0}, {"order": "spins opposed in half of the Cu1–Cu2 pairs at 3.12 Å, none of the Cu2–Cu2 pairs at 3.99 Å, none at 4.14 Å and half of the Cu1–Cu2 pairs at 5.39 Å", "energy_meV_per_magnetic_atom": 4.5}, {"order": "spins opposed in 1/4 of the Cu1–Cu2 pairs at 3.12 Å, half of the Cu2–Cu2 pairs at 3.99 Å, half at 4.14 Å and 3/4 of the Cu1–Cu2 pairs at 5.39 Å", "energy_meV_per_magnetic_atom": 7.2}, {"order": "spins opposed in half of the Cu1–Cu2 pairs at 3.12 Å, all of the Cu2–Cu2 pairs at 3.99 Å, all at 4.14 Å and half of the Cu1–Cu2 pairs at 5.39 Å", "energy_meV_per_magnetic_atom": 44}]}, "ground_state": {"method": "r²SCAN", "program": "dft", "energy_above_hull_meV_per_atom": 128}, "notes_on_the_results": {"notes": ["By their coarse meshes of k-points, the list's energies can be several meV off.", "The polarisation is averaged over about 0.1 eV, and is negative since it favours the minority spin.", "The pairs that F bridges at over 140° are Cu–F–Cu at 3.99 Å (153°) and 4.14 Å (158°).", "This is the lowest state found from 13 collinear starts. The list's distances and energies, per Cu, are from rougher runs with fewer k-points, on the structure relaxed from parallel spins. With the full k-points, and relaxed only where that promised a gain, the best other state lies 4.4 meV per Cu higher. The list leaves out further states, from +7.5 up.", "It is a half-metal, with its gap in the majority spin."]}}